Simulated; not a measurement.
{"formula": "Y2In2SeS3", "space_group": "P3m1", "property": "Raman spectrum", "method": {"name": "harmonic modes at Γ, from force constants by displacements in r²SCAN+rVV10, and Born charges and Raman tensors by perturbation theory in r²SCAN, with Placzek's formula for a powder's areas at 532 nm and 300 K, off resonance", "program": "The DFT code, with our own scripts for the modes, their symmetries and their areas", "known_error": "In our tests on 40 insulators, half of 110 measured Raman lines were met within 1.4%, and nine in ten within 7%; the line of largest area was the one that is measured strongest in 8 of 10 crystals (whose spectra we took from memory), and no efficiency was set against a measured one."}, "notes": ["Strongest means of largest area. Widths aren't calculated, and a narrow line may stand taller.", "Only a few kinds of bond are examined in naming a mode's motion, so it may also stretch others.", "Stability away from Γ wasn't calculated."], "caution": "Some of these results are doubtful; see the notes after them.", "structure": {"cell": {"a": 3.983, "c": 15.096}, "sites": [["Y", "1a", 0, 0, 0], ["Y", "1a", 0, 0, 0.4925], ["In", "1b", "1/3", "2/3", 0.2438], ["In", "1c", "2/3", "1/3", 0.7508], ["Se", "1b", "1/3", "2/3", 0.6049], ["S", "1b", "1/3", "2/3", 0.9022], ["S", "1c", "2/3", "1/3", 0.1015], ["S", "1c", "2/3", "1/3", 0.3953]], "relaxed_in": "r²SCAN+rVV10", "starting_structure": "a calculated one from the Open Quantum Materials Database"}, "values": {"lines_allowed_by_symmetry": 14, "strongest_line_cm-1": 201, "strongest_line_percent_of_area": 37, "strongest_line_efficiency_1e-9_per_cm_per_sr": 730, "total_efficiency_1e-9_per_cm_per_sr": 2000, "lines": [{"frequency_cm-1": 34, "symmetry": "E", "area_percent_of_strongest": null, "kinetic_energy_and_motion": "In 82%"}, {"frequency_cm-1": 43, "symmetry": "E", "area_percent_of_strongest": null, "kinetic_energy_and_motion": "Y 49%, S 25%, In 17%"}, {"frequency_cm-1": 48, "symmetry": "E", "area_percent_of_strongest": null, "kinetic_energy_and_motion": "In 62%, Y 21%"}, {"frequency_cm-1": 69, "symmetry": "A1", "area_percent_of_strongest": 25, "kinetic_energy_and_motion": "In 54%, Se 22%, S 18%"}, {"frequency_cm-1": 85, "symmetry": "A1", "area_percent_of_strongest": 12, "kinetic_energy_and_motion": "Y 45%, S 28%, In 16%"}, {"frequency_cm-1": 100, "symmetry": "A1", "area_percent_of_strongest": "<1", "kinetic_energy_and_motion": "In 82%"}, {"frequency_cm-1": 139, "symmetry": "E", "area_percent_of_strongest": 15, "kinetic_energy_and_motion": "Se 63%, Y 31%; stretches Y–Se"}, {"frequency_cm-1": 194, "symmetry": "E", "area_percent_of_strongest": 14, "kinetic_energy_and_motion": "S 68%, Y 32%; stretches Y–S"}, {"frequency_cm-1": 201, "symmetry": "A1", "area_percent_of_strongest": 100, "kinetic_energy_and_motion": "Se 50%, Y 32%; stretches Y–Se"}, {"frequency_cm-1": 210, "symmetry": "E", "area_percent_of_strongest": 2, "kinetic_energy_and_motion": "S 82%, Y 18%; stretches Y–S"}, {"frequency_cm-1": 211, "symmetry": "E", "area_percent_of_strongest": 17, "kinetic_energy_and_motion": "S 90%; stretches Y–S"}, {"frequency_cm-1": 244, "symmetry": "A1", "area_percent_of_strongest": 18, "kinetic_energy_and_motion": "S 52%, Y 42%; stretches Y–S"}, {"frequency_cm-1": 270, "symmetry": "A1", "area_percent_of_strongest": 66, "kinetic_energy_and_motion": "S 98%; stretches Y–S"}, {"frequency_cm-1": 298, "symmetry": "A1", "area_percent_of_strongest": 3, "kinetic_energy_and_motion": "S 64%, Y 35%; stretches Y–S"}], "optical_modes_by_where_symmetry_allows_them": {"Raman and infrared": "7A1 + 7E"}, "mean_electronic_permittivity": 7.92}, "ground_state": {"method": "r²SCAN+rVV10", "program": "dft", "energy_above_hull_meV_per_atom": 87, "magnetic_order": "none"}, "notes_on_the_results": {"notes": ["Its lines under 50 cm⁻¹ aren't counted among the strongest, in the shares or in the efficiencies. They lie close to the laser's own line, and their areas go nearly as the inverse square of an unsure frequency. As calculated, and in percent of the strongest line above 50 cm⁻¹, those areas are 419 at 34, 73 at 43 and 23 at 48 cm⁻¹.", "The line at 270 cm⁻¹ is 66% as strong as the strongest, so the calculation's error could make them change places.", "In the vibration at 201 cm⁻¹, with the largest move of an atom taken as 0.1 Å, the first-order changes of length include −0.01 to +0.02 Å for Y–S (2.73 to 2.76 Å long, and changing most at 2.76) and +0.10 Å for Y–Se (2.86 Å long).", "For the three strongest lines above 50 cm⁻¹, the sites with at least 15% of the kinetic energy are: Se (50%) and Y2 (30%) in the A1 line at 201 cm⁻¹; S2 (51%) and S1 (47%) in the A1 line at 270 cm⁻¹; In1 (33%), Se (22%) and In2 (21%) in the A1 line at 69 cm⁻¹. An element's sites are numbered in the structure's order.", "With a least direct gap of only 2.08 eV in r²SCAN+rVV10, the Raman strengths are rough, and in our test a gap of 1.2 eV gave ZnO the wrong strongest line. They grow fast as a gap narrows, so any error in the gap shows in them, and a laser of 2.33 eV that is near the real gap, or above it, gives other strengths, by resonance.", "Polar modes are given at their transverse frequencies, with only the Raman area that is scattered within about 15 cm⁻¹ of those. Their longitudinal and oblique waves scatter at other frequencies, up to 305 cm⁻¹, and are left out of the lines, the total and the shares.", "The remaining notes are on the crystal's structure and ground state.", "At its size, the gap in r²SCAN+rVV10 is typically 20 to 40% too narrow, by our tests, and can be under half the real one."]}, "run_times": {"this_property": ["r²SCAN+rVV10 finite-difference Γ-point phonons with their ground state (8 atoms, 98 k-points): 62 s on 16 vCPUs (Intel Xeon).", "r²SCAN DFPT permittivity and Born charges with their ground state (8 atoms, 98 k-points, further k-points of its own for the field's response): 33 s on 16 vCPUs (Intel Xeon).", "r²SCAN DFPT Raman tensors and χ⁽²⁾ with their ground state (8 atoms, 72 k-points, 300-point k-mesh for the density and further k-points of its own for the field's response): 3.1 min on 16 vCPUs (Intel Xeon).", "Together these used 75 vCPU-minutes."]}}